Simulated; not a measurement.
{"formula": "CoPtSbO6", "space_group": "P4_2nm", "property": "magnetic ground state among collinear orders", "method": {"name": "r²SCAN+U (U = 2.3 eV on Co)", "program": "dft", "known_error": "On oxides and halides with a U in our tests, it told rightly whether a magnet has a net moment or is an antiferromagnet in 158 of 184, missed measured ordered moments by 0.3 μB on average, and gave an order to 10 of 11 that really have none. Its competing phases and elements may have used one too. Put on one zero, their energies agreed within 0.13 meV per atom in nine of ten, but about one magnetic run in fifty ended in another state."}, "notes": ["The moments are spins alone, and a site's is that within a sphere whose radius is about 0.4 of its atom's shortest bond.", "A label such as O1 counts that element's sites, in the structure's order.", "The values with spin–orbit coupling rest on a further run, with no atom moved and the spins started along c. All the others leave it out.", "In our tests on oxides, the gap in r²SCAN with a U missed measured ones by 0.5 eV on average, and was about as often too wide as too narrow."], "caution": "Some of these results are doubtful; see the notes after them.", "structure": {"cell": {"a": 4.573, "c": 9.337}, "sites": [["Co", "2a", 0, 0, 0], ["Pt", "2a", 0, 0, 0.335], ["Sb", "2a", 0, 0, 0.6698], ["O", "4c", 0.1917, 0.1917, 0.1668], ["O", "4c", 0.1927, 0.1927, 0.8354], ["O", "4c", 0.1945, 0.1945, 0.503]], "relaxed_in": "r²SCAN+U (U = 2.3 eV on Co)", "starting_structure": "a guess, made by putting other elements into another crystal's structure, and relaxing or resizing it with learned potentials"}, "values": {"magnetic_order": "antiferromagnetic", "kind_of_order_is_decided_in_this_method": false, "net_moment_μB_per_formula_unit": 0.0, "site_moments_μB": {"Co": [3.01, -3.01], "O1": [0.1, -0.1], "O2": [0.1, -0.1], "O3": [0.09, -0.09]}, "with_spin_orbit": {"sizes_of_spin_moments_μB": {"Co": 3.01}}, "without_it_on_the_same_k_points": {"sizes_of_spin_moments_μB": {"Co": 3.01}}, "list_of_orders": [{"order": "the ground state's order (spins opposed in half of the Co–Co pairs at 4.57 Å and half at 5.68 Å)", "energy_meV_per_magnetic_atom": -18.7}, {"order": "spins opposed in all of the Co–Co pairs at 4.57 Å and half at 5.68 Å", "energy_meV_per_magnetic_atom": -9.6}, {"order": "spins opposed in none of the Co–Co pairs at 4.57 Å and all at 5.68 Å", "energy_meV_per_magnetic_atom": -6.6}, {"order": "spins opposed in none of the Co–Co pairs at 4.57 Å and half at 5.68 Å", "energy_meV_per_magnetic_atom": -3.3}, {"order": "parallel spins", "energy_meV_per_magnetic_atom": 0}]}, "ground_state": {"method": "r²SCAN+U", "program": "dft", "energy_above_hull_meV_per_atom": 12}, "notes_on_the_results": {"notes": ["By their coarse meshes of k-points, the list's energies can be several meV off.", "Spins are opposed in half of the Co–Co pairs at 4.57 Å and in half at 5.68 Å. The spins form (100) layers 2.3 Å apart, two up and two down.", "This is the lowest state found from 12 collinear starts. The list's distances and energies, per Co, are from rougher runs with fewer k-points, on one structure close to the final one. With the two compared states relaxed and with the full k-points, this state lies 18.7 meV per Co below parallel spins.", "The electrons with a U may settle in several states, and this is the lowest that a search found in this cell."]}}